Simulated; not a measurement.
{"formula": "C14H15BrO", "space_group": "P2_1", "property": "refractive index and optical absorption", "method": {"name": "r²SCAN+rVV10 by independent particles, moved to HSE06's gap, without excitons, local fields, phonons or spin–orbit coupling", "program": "dft", "known_error": "In our tests on three crystals of molecules or rare-gas atoms the refractive index was 6 to 9% too high, partly because their relaxed cells are denser than the measured ones."}, "notes": ["Local fields, which are strong in a molecule or a molecular ion, would lower the index most along its bonds, and can halve the birefringence, though they hardly changed a carbonate's.", "The onsets rest on HSE06's gap, which is too narrow in such crystals, and leave out excitons, which lower a real edge and so take back much of that error, or reverse it. In our two tests, that gap lay 0.3 and 0.4 eV above the measured edge of absorption.", "The remaining notes are on the crystal's structure and ground state.", "In a crystal of molecules, the gap in r²SCAN+rVV10 was typically 35 to 45% narrower than by G₀W₀ in our tests."], "values": {"refractive_index_at_long_wavelengths": 1.74, "electronic_permittivity": 3.04, "refractive_index_at_589_nm": 1.78, "refractive_index_at_589_nm_by_polarisation": {"along b": 1.63, "at 18° from a": 1.73, "at 10° from c": 1.97}, "birefringence_at_long_wavelengths": 0.289, "birefringence_at_589_nm": 0.331, "abbe_number": 27, "onset_of_direct_absorption_at_1_per_μm_eV": 4.28, "onset_above_band_gap_eV": 0.03, "onset_of_direct_absorption_at_10_per_μm_eV": 4.47, "direct_absorption_at_589_nm_per_μm": 0, "efficiency_of_an_ideal_solar_cell_0.5_μm_thick_by_direct_absorption_percent": 0.0}, "structure": {"cell": {"a": 6.111, "b": 7.554, "c": 12.719, "beta": 98.12}, "sites": [["C", "2a", 0.0012, 0, 0.3976], ["C", "2a", 0.0534, 0.0098, 0.5076], ["C", "2a", 0.1006, 0.918, 0.2143], ["C", "2a", 0.1404, 0.254, 0.1865], ["C", "2a", 0.1494, 0.423, 0.8255], ["C", "2a", 0.1491, 0.9282, 0.335], ["C", "2a", 0.1862, 0.7434, 0.1796], ["C", "2a", 0.2255, 0.0704, 0.1658], ["C", "2a", 0.2252, 0.0413, 0.0471], ["C", "2a", 0.2556, 0.945, 0.5556], ["C", "2a", 0.2918, 0.7207, 0.0949], ["C", "2a", 0.3193, 0.866, 0.0221], ["C", "2a", 0.3531, 0.8672, 0.3861], ["C", "2a", 0.4074, 0.8736, 0.4958], ["H", "2a", 0.063, 0.5671, 0.4452], ["H", "2a", 0.0297, 0.7727, 0.8512], ["H", "2a", 0.0561, 0.0471, 0.0046], ["H", "2a", 0.1579, 0.5503, 0.6385], ["H", "2a", 0.1462, 0.2801, 0.2713], ["H", "2a", 0.1555, 0.6289, 0.2274], ["H", "2a", 0.1806, 0.4065, 0.9115], ["H", "2a", 0.2225, 0.5487, 0.8066], ["H", "2a", 0.2338, 0.3155, 0.7901], ["H", "2a", 0.2444, 0.3516, 0.1543], ["H", "2a", 0.3188, 0.1456, 0.0143], ["H", "2a", 0.3539, 0.5917, 0.0753], ["H", "2a", 0.3979, 0.062, 0.2039], ["H", "2a", 0.4719, 0.8109, 0.3395], ["H", "2a", 0.4354, 0.3225, 0.4661], ["O", "2a", 0.4073, 0.8431, 0.9419], ["Br", "2a", 0.3245, 0.9482, 0.706]], "relaxed_in": "r²SCAN+rVV10", "starting_structure": "a measured one from the Crystallography Open Database"}, "ground_state": {"method": "r²SCAN+rVV10", "program": "dft", "energy_above_hull_meV_per_atom": 161, "magnetic_order": "none"}, "notes_on_the_results": {"notes": ["Every transition is moved up by 1.02 eV, which makes the least direct gap 4.25 eV, as in HSE06. That is also its band gap.", "The transition across r²SCAN+rVV10's least direct gap, at Γ, is forbidden or nearly so: its Kane energy 2|p|²/m is under 0.01 eV. The first transition at that point whose mean Kane energy is 1 eV or more lies 1.00 eV higher.", "Some polarisation reaches 1 per μm at 4.27 eV, and at 4.46 eV all of them do, a spread of 0.19 eV. The first polarisation lies at 33° from c and the last at 25° from a, 74° apart.", "Up to 11 eV, the mean ε₂, smoothed by 0.1 eV, has 5 peaks, of which the lowest in energy and the most prominent are 1.2 at 4.5 eV, 4.0 at 5.7 eV, 4.3 at 6.4 eV and 2.3 at 9.9 eV.", "The remaining notes are on the crystal's structure and ground state.", "Its volume ends 5% smaller than in the measured structure from which it began. The calculation leaves out thermal and zero-point expansion."]}, "run_times": {"this_property": ["HSE06 single point with band energies (62 atoms, 12 k-points, bands at 6 k-points): 39 s on 16 vCPUs (AMD EPYC).", "r²SCAN+rVV10 single point with independent-particle optics (62 atoms, 30 k-points, 229 bands, k·p interpolation between the k-points): 51 s on 16 vCPUs (AMD EPYC).", "r²SCAN+rVV10 single point with independent-particle optics (62 atoms, 30 k-points, 1 k-point for the optics, 86 empty bands): 31 s on 16 vCPUs (AMD EPYC).", "Together these used 32 vCPU-minutes."]}}